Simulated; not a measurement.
{"formula": "Fe7Ni2", "space_group": "P-3m1", "property": "orbital make-up of the electronic states", "method": {"name": "r²SCAN, with Löwdin's projections of the states", "program": "our DFT code", "known_error": "In our tests on 61 crystals, our DFT code and VASP agreed within 0.05 eV on a centre and 1 point on a share nine times in ten, but another choice of orbitals often changes a share by 10 to 60% of itself, and typically moves a centre by 0.1 eV, or by 0.3 for an early metal's d and 0.7 for a metal's p."}, "notes": ["Our DFT code projects the states on free atoms' orbitals, made orthogonal by Löwdin's method, and our own script averages over energy, so counts and shares are approximate.", "A shell's centre is the mean energy of the middle 80% of its filled states, over all its element's atoms, and its marks are the means around their 10% and 90% points. Its count includes its share of the bonds, so a formally empty shell has one too.", "Energies are from the Fermi level, and states are counted down to −12 eV. A shell may have gaps between its marks, so its centre is a mean and needn't be a level. Weight in a distant band can pull a mark far out, and the centre too.", "Densities of states are of both spins, and are converged to about 5%, except beside narrow peaks and in dips. Those at the Fermi level are averaged over about 0.1 eV, so beside a steep edge they take in its tail.", "The rest of the states lies in shells that aren't named, such as most elements' outer s, or in no orbital, as between the atoms. Most metals' empty p shells aren't projected on, so their neighbours' counts and shares take in part of that weight.", "The remaining notes are on the crystal's structure and ground state.", "r²SCAN puts the magnetic metals Cr, Fe and Co too low in energy beside many of their compounds, so one that has been made can seem unstable, most of all where that element is among its competing phases.", "r²SCAN can give a metal moments that are too large, or that the real one lacks, and can choose the wrong order."], "structure": {"cell": {"a": 4.035, "c": 7.409}, "sites": [["Fe", "1a", 0, 0, 0], ["Fe", "2c", 0, 0, 0.3336], ["Fe", "2d", "1/3", "2/3", 0.1104], ["Fe", "2d", "1/3", "2/3", 0.4446], ["Ni", "2d", "1/3", "2/3", 0.7794]], "relaxed_in": "r²SCAN", "starting_structure": "a calculated one from the Open Quantum Materials Database"}, "values": {"filled_shells": {"Fe 3d": {"electrons_per_atom": 6.7, "centre_eV": -2.87, "lower_mark_eV": -5.0, "upper_mark_eV": -1.1}, "Ni 3d": {"electrons_per_atom": 8.7, "centre_eV": -3.16, "lower_mark_eV": -4.9, "upper_mark_eV": -1.8}}, "states_at_the_fermi_level_per_eV_per_atom": 0.58, "mean_states_per_eV_per_atom_in_ranges_from_the_fermi_level": {"−1.5 to 0 eV": 0.88, "−0.3 to 0 eV": 0.46, "0 to 0.3 eV": 0.89, "0 to 1.5 eV": 0.82}, "shares_at_the_fermi_level_percent": {"Fe 3d": 59, "Ni 3d": 23, "the rest": 18}, "states_at_the_fermi_level_per_eV_per_atom_of_its_element": {"Fe 3d": 0.44, "Ni 3d": 0.6}}, "ground_state": {"method": "r²SCAN", "program": "our DFT code", "energy_above_hull_meV_per_atom": 24, "magnetic_order": "ferromagnetic"}, "notes_on_the_results": {"notes": ["Within 1.5 eV of the Fermi level the density of states, per eV and atom and averaged over about 0.1 eV, is highest (1.59) at −1.45 eV. Within 1.5 eV of the Fermi level it is lowest (0.29) at −0.45 eV."]}, "run_times": {"this_property": ["Our DFT code, r²SCAN single point with density of states (9 atoms, 500 k-points, 3,249-point k-mesh for the density of states, spin-polarised): 45 s on 16 vCPUs (AMD EPYC)."]}}